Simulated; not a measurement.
{"film": "amorphous In–Ga–Zn oxide (In:Ga:Zn = 1:3:6)", "defect": "an oxygen vacancy", "method": "Plane-wave PAW DFT in VASP 6.6.1, with the potentials In_d, Ga_d_GW, Zn, O and H, at 450 eV, in a periodic amorphous cell of about 72 metal atoms, made self-consistent at the one k-point (¼, ¼, ¼). Each run begins with a rough one in PBEsol, which in a charged cell gives a BRMIX warning, as it starts from neutral atoms. Every run is a single point at a structure that r²SCAN relaxed in our DFT code, in a cell that a learned potential had quenched. A defect's structure is a minimum from a search about one site. It needn't be the lowest there, nor its charge the stable one. The cell has one defect for about 100 O, and a uniform background cancels any charge. Its O are matched to the perfect film's by the least movement, which also names any vacant site, and a distance from the defect is from the nearest of that site and its H. r²SCAN and LAK are meta-GGAs, and HSE06 is a screened hybrid. A shift is a core electron's binding energy, as XPS sees it, less its element's mean in the perfect cell. An initial-state shift has no hole, and is that of the depth of r²SCAN's 1s level, for the metals too. A shift with the hole comes from the cost in total energy of taking an electron from one atom's O 1s, In 3d, Ga 2p or Zn 2p shell and out of the cell, while the valence electrons relax, without spin, and the atoms and the other core electrons are held. That cost less the 1s level's depth is set against its mean over eight O, or two atoms of that metal, drawn at random from the perfect cell, and the difference is added to the initial-state shift. A defect's cell is aligned with the perfect one on the levels of the half of the atoms that lie furthest from the defect. The atoms described are any hydroxyl's O, the nearest metal to any H on metal and, where electrons are trapped, the nearby metal or pair of metals whose spheres gain most s electrons in r²SCAN. Beside an H, those must also match the metals that hold the electrons in our DFT code. If that leaves no O or no metal, the most changed one is added, which is that within 4 Å whose 1s level the defect moves most, up or down. In, Ga and Zn count as bonded to O within 2.65, 2.35 and 2.5 Å, and to H within 2.45, 2.2 and 2.25, and H to O within 1.3.", "film's_making": "The film is modelled by 8 cubic, periodic and stoichiometric cells of 154 atoms, with no surface and no hydrogen of their own. A learned potential cooled each from a melt, at 10 K/ps from 1,900 to 700 K, at no pressure. r²SCAN relaxed the cells to zero pressure, though a cube keeps a shear stress of about 1 GPa, and aged them: it put a vacancy (neutral, and +2) or a proton at each O, or a hydride beside each metal atom, relaxed, undid that and relaxed again, and kept any form that was over 0.04 eV lower with no O–O or metal–metal bond. A wider search can still find lower ones. A sputtered or ALD film isn't made so, and its structure may differ.", "known_errors": "An initial-state shift can have the wrong sign beside a defect: in our first 450 or so defects, r²SCAN's hole added 0.4 to 1.0 eV at a hydroxyl, and took 0.3 to 1.0 eV from a metal with trapped electrons, 0.2 ± 0.1 from a hydride's metal and 0.1 ± 0.2 from an O beside a vacancy. Beside a charged defect that was alone, with no free carriers, the shifts would be roughly 0.2 eV higher for each positive charge and lower for each negative one, which can be 100% of them, and that isn't added. The few drawn atoms leave the zero of the shifts with a hole unsure by about 0.04 eV, or 8% of a shift of 0.5 eV. In five defects' cells, a cutoff of 600 eV or four k-points moved r²SCAN's shifts by at most 0.01 eV, or 2% of their mean size. Between gases, such shifts were within about 5% of those of PySCF with all electrons, though each metal had only two or three gases. No larger cell was tried, and no second code has repeated a film.", "lab_check": "Against hydroxyls' measured O 1s shifts in eight crystalline hydroxides and oxyhydroxides, r²SCAN's were 14% (0.16 eV) off on average, mostly too small, which passes our bar of 25%. LAK's and HSE06's were 12% off. In amorphous InGaZnO₄, ZnGa₂O₄ and ZnAl₂O₄, seven separations of O 1s from a metal's line, less the same in that metal's own oxide, were 92% (0.23 eV) off in r²SCAN, which misses that bar, though the sources themselves scatter by 0.1 to 0.3 eV. The shifts of metal–metal bonds in GaSe and InSe had the right sign and were 33% too small, but are too few for a test. No shift at a vacancy or a hydride was checked.", "series": "XPS shifts: oxygen vacancies in amorphous In–Ga–Zn oxide (In:Ga:Zn = 1:3:6)", "cell": {"name": "cell 4, site 91", "atoms_with_no_defect": "In7 Ga21 Zn42 O84", "side_Å": 12.47, "film's_density_g/cm³": 5.44}, "charge": "0", "metals_about_the_vacant_site_in_the_perfect_film": "In2GaZn", "atoms_within_4_Å_of_the_defect_or_described_below,_by_their_numbers_in_this_cell,_xyz_in_Å": "the vacant site: 0.00 0.00 0.00; Zn 56: 0.67 -1.48 0.69; In 3: -1.77 0.19 0.37; O 89: 1.47 -1.32 -1.09; Ga 26: 0.10 -0.57 -2.20; O 81: -1.47 0.35 -1.90; In 4: 1.16 2.15 0.87; O 105: -0.92 2.53 0.79; O 133: -0.89 -2.45 1.23; O 101: 0.96 1.08 2.65; O 109: 2.96 0.92 0.59; O 132: 1.23 0.52 -3.05; Zn 59: 3.19 -0.37 -0.91; O 144: -2.94 -1.62 -0.60; O 78: 2.29 -2.02 1.61; O 97: -0.50 -2.31 -2.55; O 142: 0.91 3.22 -0.94; Zn 50: -1.55 -3.03 -0.73; In 6: 2.63 -0.21 2.52; O 114: -3.58 1.23 0.30; Ga 13: -1.93 1.87 -2.87", "about_this_form": ["In r²SCAN this form's highest filled level lies over the conduction edge or within 0.3 eV of it, so in a larger cell the band may take its electrons.", "Ga 26 gains under 0.2 e of Bader charge in our DFT code's r²SCAN, or a tenth of the two trapped electrons, so it isn't counted as sharing them."], "atoms": [{"line": "O 1s of atom 89", "is": "the most changed O within 4 Å", "neighbours_(and_how_many_O_each_metal_has)": "Ga at 1.93 Å (4 O), Zn at 1.96 Å (3 O), Zn at 1.97 Å (4 O), In at 2.25 Å (6 O)", "from_the_defect_Å": 2.26, "in_the_perfect_film": "Zn at 1.93 Å (4 O), Zn at 1.99 Å (4 O), Ga at 2.06 Å (5 O), In at 2.12 Å (6 O)", "moved_from_there_Å": 0.35, "initial-state_shift_in_r²SCAN_eV": 0.12, "of_which_the_change_from_the_perfect_film_eV": 0.69, "shift_with_the_hole_eV": {"r²SCAN": -0.12, "LAK": -0.18, "HSE06": -0.17}}, {"line": "In 3d of atom 3", "is": "a metal with a share of the trapped electrons", "neighbours": "O at 2.09, 2.29, 2.37 and 2.52 Å; nearest metal Zn at 2.97 Å", "from_the_defect_Å": 1.81, "in_the_perfect_film": "O at 2.03, 2.08, 2.19, 2.46, 2.48 and 2.50 Å; nearest metal Ga at 3.16 Å", "moved_from_there_Å": 0.27, "s_electrons_gained_in_r²SCAN": 0.21, "initial-state_shift_in_r²SCAN_eV": 0.1, "of_which_the_change_from_the_perfect_film_eV": -0.34, "shift_with_the_hole_eV": {"r²SCAN": -0.73, "LAK": -0.72, "HSE06": -0.88}}, {"line": "Ga 2p of atom 26", "is": "a metal that gains s electrons but holds little of the trapped ones", "neighbours": "O at 1.79, 1.85, 1.87 and 1.93 Å; nearest metal In at 3.05 Å", "from_the_defect_Å": 2.28, "in_the_perfect_film": "O at 1.82, 1.92, 1.94, 1.95 and 2.06 Å; nearest metal Zn at 2.87 Å", "moved_from_there_Å": 0.34, "s_electrons_gained_in_r²SCAN": 0.05, "initial-state_shift_in_r²SCAN_eV": -0.09, "of_which_the_change_from_the_perfect_film_eV": 0.32, "shift_with_the_hole_eV": {"r²SCAN": -0.19, "LAK": -0.25, "HSE06": -0.22}}], "other_atoms_within_4_Å": {"columns": "the atom (and its neighbours), its distance from the defect in Å, its initial-state shift in r²SCAN, and the change in that from the perfect film, in eV", "rows": ["Zn 56 (3 O, was 4 O) 1.77 0.40 0.70", "O 81 (InGa2Zn) 2.43 0.23 0.34", "In 4 (5 O, was 6 O) 2.59 -0.08 0.24", "O 105 (In2GaZn) 2.80 -0.41 0.11", "O 133 (InGaZn2) 2.88 -0.31 0.06", "O 101 (In2Zn) 3.02 -0.35 -0.01", "O 109 (In2Zn2) 3.16 0.33 0.03", "O 132 (InGaZn) 3.33 -0.71 -0.02", "Zn 59 (4 O) 3.34 0.06 0.12", "O 144 (InZn3) 3.41 -0.38 -0.19", "O 78 (InZn2) 3.46 -0.42 0.03", "O 97 (InGaZn2) 3.47 0.00 0.16", "O 142 (InGa2) 3.48 -0.01 0.01", "Zn 50 (6 O) 3.48 -0.06 0.16", "In 6 (5 O) 3.65 -0.19 -0.13", "O 114 (InGaZn) 3.80 -0.42 -0.12", "Ga 13 (4 O) 3.93 -0.21 0.22"]}, "initial-state_shifts_in_r²SCAN_of_the_cell's_83_O": {"mean_change_from_the_perfect_film_of_the_12_within_4_Å_eV": 0.09, "greatest_eV": {"here": 0.85, "at_the_same_sites_in_the_perfect_film": 0.88}, "number_over_+0.8_eV": {"here": 2, "at_the_same_sites_in_the_perfect_film": 1}}, "mean_seconds_for_one_hole_on_16_vCPUs,_with_the_last_two_starting_from_r²SCAN's_orbitals": {"the start in PBEsol": 210, "r²SCAN": 280, "LAK": 426, "HSE06": 2137}, "run_times": ["r²SCAN ground state, with core levels and field gradients, in VASP, 2 runs (153 to 154 atoms): 477 to 565 s each on 16 vCPUs (AMD EPYC, Intel Xeon).", "single points with a core hole in r²SCAN, then LAK, then HSE06, in VASP, 3 runs (153 atoms): 2,121 to 3,728 s each on 16 vCPUs (AMD EPYC, Intel Xeon).", "LAK ground state, with core levels and field gradients, in VASP (153 atoms): 477 s on 16 vCPUs (Intel Xeon).", "HSE06 ground state, with core levels and field gradients, in VASP (153 atoms): 2,534 s on 16 vCPUs (Intel Xeon)."]}